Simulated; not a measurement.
{"material": "R-3m Ti₅Al₂C₃(0001) on P6₃/mmc RhTe(10-10)", "family": "joints between two conductors", "design": {"substrate": "RhTe", "film": "Ti5Al2C3", "fit": 1}, "method": "One abrupt interface between two stoichiometric slabs in vacuum, at 0 K, with the film strained to the substrate. Indices are on the axes of each space group's standard setting. Each crystal was relaxed beforehand in r²SCAN+rVV10 in VASP. The learned potential PET-MAD ranked its faces and endings, and with D3 chose the arrangement, and but for magnetic metals and some other magnets set the film's thinning and inner displacements and each slab's far face, which DFT holds as they are. r²SCAN+rVV10 in our DFT code (PAW, 480 eV, dipole correction) relaxed up to 6 Å on each side of the interface, and the same atoms of each slab alone, for up to three pairs of endings. The values are those of the pair with the highest work of separation less the cost of its two cuts, which is the potential's less what the bare slabs gain in DFT.", "check_against_measurements": {"summary": "The works were compared with published values for 30 pairs. The 6 pairs of solid elements, whose values rest on estimated surface energies, were 0.27 J/m² off (root mean square), but the 24 of a metal on a carbide, nitride or boride, mostly measured as liquid drops and then raised by 28% (the median by which the solid metals' calculated surface energies exceed their liquids' measured surface tensions), were 1.3 J/m² too high on average, and their differences hardly beat predicting none (1.15 against 1.26 J/m²). The work functions of 41 faces, nearly all of elements, were 0.31 eV off, and 0.11 eV too low on average. Works between other compounds, and the distance, are unchecked. About a fifth of the library was added after this comparison: most of its magnets, ordered alloys and semimetals, every crystal of over 24 atoms, and those with Pr, Nd or a noble gas.", "properties": {"work of separation": {"bar": "missed, with an error in a change of 1.18 J/m², against a bar of 0.45 and 1.44 for predicting no change", "least_change_taken_as_resolved": "1.45 J/m²"}, "contact potential": {"bar": "missed, with an error in a change of 0.41 eV, against a bar of 0.30 and 0.82 for predicting no change", "least_change_taken_as_resolved": "0.45 eV"}}}, "warnings": ["Nothing tests how far the two crystals would react in time, or whether this interface could be grown. Other faces, endings or oxygen contents can give very different values."], "caution": "Some of these results are doubtful; see the notes after them.", "substrate": {"formula": "RhTe", "space_group": "P6_3/mmc", "lattice_lengths_A": [4.006, 4.006, 5.693], "face": "(10-10)", "cells_in_the_ending": 1, "outer_planes_before_relaxing": "Te, Rh₂ at 1.2 Å, Te at 2.3 Å", "on_the_relaxed_bare_face": "each element's outermost atom lies at a depth of 0.0 Å for Te and 1.2 Å for Rh", "bare_work_function_eV": 4.81}, "film": {"formula": "Ti5Al2C3", "space_group": "R-3m", "lattice_lengths_A": [3.061, 3.061, 48.44], "face": "(0001)", "cells_in_the_ending": 1, "outer_planes_before_relaxing": "Ti, C at 1.1 Å, Ti at 2.4 Å", "on_the_relaxed_bare_face": "each element's outermost atom lies at a depth of 0.0 Å for Ti, 1.0 Å for C and 7.0 Å for Al", "note": "The lattice lengths are the unstrained crystal's, and the bare levels the strained film's.", "bare_work_function_eV": 4.77}, "fit": "11 cells of Ti₅Al₂C₃(0001) on 4 of RhTe(10-10), with [41-50] along [1-210], in 91.2 Å² and 174 atoms; the film is strained by +4.5% and −2.2% in the plane and −0.5% along its normal", "values": {"work_of_separation_J_per_m2": 3.56, "shortest_distance_across_A": 2.49, "contact_potential_eV": -0.03}, "standard_errors": {}, "definitions": {"work_of_separation_J_per_m2": "The energy to part the interface into two relaxed slabs, with the film still strained.", "shortest_distance_across_A": "The shortest distance between an atom of the substrate and one of the film.", "contact_potential_eV": "The film's work function less the substrate's, on the bare faces that join."}, "search": ["the learned potential PET-MAD, with D3's dispersion, relaxed 30 placings of 3 pairs of endings, and has a work of separation of 3.71 J/m² for this one", "RhTe ends, before relaxing and in one cell of its face, in Te, Rh₂ at 1.2 Å, Te at 2.3 Å", "Ti₅Al₂C₃ ends, before relaxing and in one cell of its face, in Ti, C at 1.1 Å, Ti at 2.4 Å"], "other_endings": ["in the same DFT with Ti₅Al₂C₃ ending in Al, Ti at 2.3 Å, which ranks 1.53 J/m² behind: contact potential −0.42 eV and work of separation 2.06 J/m², with a bare work function of 4.39 eV for Ti₅Al₂C₃ and Al–Rh nearest across (its joined cell's furthest atom, of Rh, moved 1.52 Å; less sure, for a rearranged joined cell)", "in the same DFT with Ti₅Al₂C₃ ending in Al, Ti at 2.3 Å, which ranks 1.53 J/m² behind: contact potential −0.46 eV and work of separation 2.02 J/m², with a bare work function of 4.35 eV for Ti₅Al₂C₃ and Al–Rh nearest across (its joined cell's furthest atom, of Rh, moved 1.52 Å; less sure, for a rearranged joined cell)"], "bonding": "shortest distance across 2.49 Å (Ti–Rh, the film's atom first); contacts within 1.17 times their covalent radii and 0.7 Å of both atoms' shortest: Ti–Rh 21.9 per nm² at 2.49–3.21 Å, Ti–Te 13.2 per nm² at 2.72–3.33 Å", "structure": {"cell_A": [[8.012, 0.0, 0.0], [0.0, 11.387, 0.0], [0.0, 0.0, 43.2]], "symbols": "Te Rh Rh Te Te Rh Rh Te Te Rh Rh Te Te Rh Rh Te Te Rh Rh Te Te Rh Rh Te Te Rh Rh Te Te Rh Rh Te Te Rh Rh Te Te Rh Rh Te Te Rh Rh Te Te Rh Rh Te Te Rh Rh Te Te Rh Rh Te Te Rh Rh Te Te Rh Rh Te Al Ti C Ti Al Ti C Ti C Ti Al Ti C Ti Al Ti C Ti C Ti Al Ti C Ti Al Ti C Ti C Ti Al Ti C Ti Al Ti C Ti C Ti Al Ti C Ti Al Ti C Ti C Ti Al Ti C Ti Al Ti C Ti C Ti Al Ti C Ti Al Ti C Ti C Ti Al Ti C Ti Al Ti C Ti C Ti Al Ti C Ti Al Ti C Ti C Ti Al Ti C Ti Al Ti C Ti C Ti Al Ti C Ti Al Ti C Ti C Ti", "substrate_atoms": 64, "positions_from_the_learned_potential_A": [[8.01, 1.42, 7.39], [2.0, 0.05, 8.63], [2.0, 2.79, 8.63], [4.0, 4.27, 9.59], [2.0, 1.42, 10.85], [4.01, 11.38, 11.94], [4.01, 2.85, 11.94], [2.0, 4.27, 13.12], [0.0, 1.42, 14.27], [2.02, 0.06, 15.52], [2.04, 2.87, 15.4], [3.98, 4.3, 16.59], [2.05, 1.57, 17.87], [6.91, 0.71, 20.05], [7.9, 2.86, 18.67], [1.38, 4.63, 19.79], [8.01, 7.11, 7.39], [2.0, 5.74, 8.63], [2.0, 8.49, 8.63], [4.0, 9.96, 9.59], [2.0, 7.12, 10.85], [4.01, 5.69, 11.94], [4.01, 8.54, 11.94], [2.0, 9.96, 13.12], [0.0, 7.12, 14.27], [2.02, 5.69, 15.49], [1.99, 8.59, 15.41], [4.0, 9.95, 16.53], [2.06, 7.2, 17.71], [0.1, 6.94, 19.58], [5.41, 7.81, 20.07], [7.89, 9.57, 19.87], [4.0, 1.42, 7.39], [6.0, 0.05, 8.63], [6.01, 2.79, 8.63], [8.01, 4.27, 9.59], [6.01, 1.42, 10.85], [8.01, 11.38, 11.94], [0.0, 2.85, 11.94], [6.01, 4.27, 13.12], [4.01, 1.42, 14.27], [6.02, 11.35, 15.41], [5.95, 2.85, 15.39], [7.99, 4.19, 16.46], [5.95, 1.4, 17.63], [1.78, 0.09, 20.05], [4.2, 1.71, 19.78], [5.57, 4.01, 19.79], [4.0, 7.11, 7.39], [6.0, 5.74, 8.63], [6.01, 8.49, 8.63], [8.01, 9.96, 9.59], [6.01, 7.12, 10.85], [8.01, 5.69, 11.94], [0.0, 8.54, 11.94], [6.01, 9.96, 13.12], [4.01, 7.12, 14.27], [5.97, 5.66, 15.48], [6.06, 8.54, 15.49], [0.03, 10.0, 16.54], [6.17, 7.04, 17.7], [3.63, 5.89, 19.89], [2.54, 8.42, 20.06], [4.39, 10.38, 19.87], [4.48, 3.89, 35.81], [4.03, 2.16, 33.59], [5.73, 2.5, 32.44], [4.52, 3.89, 31.3], [4.05, 2.16, 29.06], [4.53, 3.89, 26.78], [5.73, 2.51, 25.71], [4.02, 2.18, 24.43], [4.51, 3.89, 23.09], [5.72, 2.4, 22.03], [6.67, 5.96, 35.81], [6.21, 4.23, 33.59], [7.92, 4.57, 32.44], [6.71, 5.96, 31.3], [6.24, 4.23, 29.06], [6.71, 5.96, 26.78], [7.91, 4.58, 25.7], [6.21, 4.23, 24.4], [6.7, 5.97, 23.11], [7.87, 4.6, 22.04], [1.57, 4.93, 35.81], [1.11, 3.19, 33.59], [2.82, 3.54, 32.44], [1.61, 4.92, 31.3], [1.14, 3.19, 29.06], [1.61, 4.92, 26.78], [2.81, 3.54, 25.71], [1.11, 3.2, 24.38], [1.6, 4.92, 23.1], [2.85, 3.54, 22.0], [5.94, 9.07, 35.81], [5.48, 7.33, 33.59], [7.19, 7.68, 32.44], [5.98, 9.06, 31.3], [5.51, 7.33, 29.06], [5.98, 9.06, 26.78], [7.19, 7.68, 25.72], [5.49, 7.33, 24.45], [5.96, 9.06, 23.2], [7.15, 7.71, 22.04], [0.84, 8.03, 35.81], [0.38, 6.3, 33.59], [2.09, 6.64, 32.44], [0.88, 8.03, 31.3], [0.41, 6.3, 29.06], [0.88, 8.03, 26.78], [2.08, 6.64, 25.72], [0.39, 6.29, 24.41], [0.87, 8.02, 23.16], [2.09, 6.69, 21.98], [3.76, 7.0, 35.81], [3.3, 5.26, 33.59], [5.0, 5.61, 32.44], [3.79, 6.99, 31.3], [3.32, 5.26, 29.06], [3.8, 6.99, 26.78], [5.0, 5.61, 25.71], [3.28, 5.26, 24.42], [3.76, 6.98, 23.18], [4.96, 5.69, 22.04], [5.21, 0.79, 35.81], [4.75, 10.44, 33.59], [6.46, 10.78, 32.44], [5.25, 0.78, 31.3], [4.78, 10.44, 29.06], [5.25, 0.78, 26.78], [6.46, 10.8, 25.73], [4.75, 10.45, 24.47], [5.23, 0.76, 23.18], [6.42, 10.77, 22.11], [0.11, 11.14, 35.81], [7.67, 9.4, 33.59], [1.36, 9.75, 32.44], [0.15, 11.13, 31.3], [7.69, 9.4, 29.06], [0.16, 11.13, 26.78], [1.36, 9.76, 25.73], [7.67, 9.41, 24.45], [0.14, 11.13, 23.17], [1.41, 9.74, 22.14], [3.03, 10.1, 35.81], [2.57, 8.37, 33.59], [4.27, 8.71, 32.44], [3.07, 10.1, 31.3], [2.6, 8.37, 29.06], [3.07, 10.1, 26.78], [4.27, 8.72, 25.73], [2.56, 8.36, 24.47], [3.06, 10.12, 23.23], [4.23, 8.71, 22.15], [7.4, 2.86, 35.81], [6.94, 1.12, 33.59], [0.63, 1.47, 32.44], [7.44, 2.85, 31.3], [6.97, 1.12, 29.06], [7.44, 2.85, 26.78], [0.63, 1.48, 25.71], [6.95, 1.14, 24.43], [7.43, 2.84, 23.06], [0.6, 1.36, 21.96], [2.3, 1.82, 35.81], [1.84, 0.09, 33.59], [3.55, 0.43, 32.44], [2.34, 1.82, 31.3], [1.87, 0.09, 29.06], [2.34, 1.82, 26.78], [3.54, 0.45, 25.73], [1.84, 0.12, 24.45], [2.31, 1.85, 23.11], [3.49, 0.47, 22.08]], "relaxed_positions_A": [[8.01, 1.42, 7.39], [2.0, 0.05, 8.63], [2.0, 2.79, 8.63], [4.0, 4.27, 9.59], [2.0, 1.42, 10.85], [4.01, 11.38, 11.94], [4.01, 2.85, 11.94], [2.0, 4.27, 13.12], [0.0, 1.42, 14.27], [2.01, 0.03, 15.45], [2.04, 2.85, 15.38], [3.98, 4.29, 16.59], [2.06, 1.57, 17.92], [7.01, 0.78, 20.11], [7.91, 2.89, 18.62], [1.32, 4.63, 19.83], [8.01, 7.11, 7.39], [2.0, 5.74, 8.63], [2.0, 8.49, 8.63], [4.0, 9.96, 9.59], [2.0, 7.12, 10.85], [4.01, 5.69, 11.94], [4.01, 8.54, 11.94], [2.0, 9.96, 13.12], [0.0, 7.12, 14.27], [2.03, 5.69, 15.44], [1.98, 8.58, 15.39], [4.0, 9.96, 16.52], [2.1, 7.2, 17.7], [0.12, 6.98, 19.57], [5.43, 7.71, 20.12], [7.93, 9.59, 19.9], [4.0, 1.42, 7.39], [6.0, 0.05, 8.63], [6.01, 2.79, 8.63], [8.01, 4.27, 9.59], [6.01, 1.42, 10.85], [8.01, 11.38, 11.94], [0.0, 2.85, 11.94], [6.01, 4.27, 13.12], [4.01, 1.42, 14.27], [6.04, 11.37, 15.39], [5.95, 2.85, 15.37], [7.99, 4.23, 16.45], [5.95, 1.4, 17.64], [1.81, 0.05, 20.08], [4.22, 1.67, 19.83], [5.54, 4.0, 19.82], [4.0, 7.11, 7.39], [6.0, 5.74, 8.63], [6.01, 8.49, 8.63], [8.01, 9.96, 9.59], [6.01, 7.12, 10.85], [8.01, 5.69, 11.94], [0.0, 8.54, 11.94], [6.01, 9.96, 13.12], [4.01, 7.12, 14.27], [5.96, 5.68, 15.45], [6.07, 8.54, 15.46], [0.03, 10.01, 16.54], [6.19, 7.08, 17.69], [3.6, 5.86, 20.03], [2.55, 8.4, 20.11], [4.36, 10.34, 19.91], [4.48, 3.9, 35.87], [4.03, 2.16, 33.65], [5.73, 2.51, 32.5], [4.52, 3.89, 31.36], [4.05, 2.16, 29.12], [4.52, 3.89, 26.84], [5.72, 2.52, 25.76], [4.03, 2.17, 24.48], [4.52, 3.88, 23.16], [5.73, 2.4, 22.09], [6.67, 5.97, 35.87], [6.21, 4.23, 33.65], [7.92, 4.58, 32.5], [6.71, 5.96, 31.36], [6.24, 4.23, 29.12], [6.71, 5.96, 26.84], [7.9, 4.58, 25.76], [6.2, 4.23, 24.46], [6.7, 5.97, 23.18], [7.87, 4.6, 22.12], [1.57, 4.93, 35.87], [1.11, 3.2, 33.65], [2.82, 3.54, 32.5], [1.61, 4.93, 31.36], [1.14, 3.2, 29.12], [1.61, 4.93, 26.84], [2.8, 3.55, 25.76], [1.12, 3.2, 24.44], [1.6, 4.92, 23.16], [2.86, 3.55, 22.05], [5.94, 9.07, 35.87], [5.48, 7.34, 33.65], [7.19, 7.68, 32.5], [5.98, 9.07, 31.36], [5.51, 7.34, 29.12], [5.98, 9.07, 26.84], [7.18, 7.68, 25.77], [5.48, 7.34, 24.5], [5.97, 9.06, 23.23], [7.13, 7.71, 22.09], [0.84, 8.04, 35.87], [0.38, 6.3, 33.65], [2.09, 6.65, 32.5], [0.88, 8.03, 31.36], [0.41, 6.3, 29.12], [0.88, 8.03, 26.84], [2.08, 6.65, 25.77], [0.38, 6.3, 24.47], [0.87, 8.02, 23.21], [2.09, 6.7, 22.08], [3.75, 7.0, 35.87], [3.3, 5.27, 33.65], [5.0, 5.61, 32.5], [3.79, 7.0, 31.36], [3.32, 5.27, 29.12], [3.8, 7.0, 26.84], [4.99, 5.61, 25.76], [3.29, 5.26, 24.48], [3.77, 6.99, 23.25], [4.95, 5.69, 22.12], [5.21, 0.79, 35.87], [4.75, 10.44, 33.65], [6.46, 10.79, 32.5], [5.25, 0.79, 31.36], [4.78, 10.45, 29.12], [5.25, 0.79, 26.84], [6.45, 10.8, 25.78], [4.76, 10.45, 24.5], [5.24, 0.76, 23.22], [6.43, 10.79, 22.14], [0.11, 11.14, 35.87], [7.67, 9.41, 33.65], [1.36, 9.75, 32.5], [0.15, 11.14, 31.36], [7.69, 9.41, 29.12], [0.15, 11.14, 26.84], [1.35, 9.76, 25.78], [7.67, 9.41, 24.49], [0.15, 11.13, 23.21], [1.42, 9.72, 22.19], [3.03, 10.11, 35.87], [2.57, 8.37, 33.65], [4.27, 8.72, 32.5], [3.06, 10.1, 31.36], [2.59, 8.38, 29.12], [3.07, 10.1, 26.84], [4.26, 8.72, 25.78], [2.57, 8.37, 24.52], [3.07, 10.11, 23.26], [4.25, 8.69, 22.19], [7.4, 2.86, 35.87], [6.94, 1.13, 33.65], [0.63, 1.47, 32.5], [7.43, 2.86, 31.36], [6.96, 1.13, 29.12], [7.44, 2.86, 26.84], [0.62, 1.48, 25.76], [6.95, 1.13, 24.49], [7.44, 2.84, 23.12], [0.61, 1.37, 22.04], [2.3, 1.83, 35.87], [1.84, 0.09, 33.65], [3.55, 0.44, 32.5], [2.34, 1.82, 31.36], [1.87, 0.09, 29.12], [2.34, 1.82, 26.84], [3.54, 0.45, 25.77], [1.84, 0.11, 24.5], [2.33, 1.84, 23.15], [3.5, 0.46, 22.13]], "largest_force_eV_per_A": 0.031}, "notes_on_the_results": {"warnings": ["The joined cell has rearranged, moving an atom of Rh in RhTe by 3.0 Å, and another search could end elsewhere."]}, "run_times": ["structure search with the learned potential PET-MAD and D3 (174 atoms): 560 s on 16 vCPUs (AMD EPYC).", "r²SCAN+rVV10 relaxation of a slab in our DFT code, 7 runs (64 to 174 atoms): 73 to 395 s each on 16 vCPUs (AMD EPYC, Intel Xeon).", "r²SCAN+rVV10 single point of a slab in our DFT code, 3 runs (174 atoms): 190 to 322 s each on 60 vCPUs (AMD EPYC).", "r²SCAN+rVV10 single point of a slab in our DFT code, 4 runs (64 to 110 atoms): 47 to 505 s each on 16 vCPUs (AMD EPYC, Intel Xeon)."]}